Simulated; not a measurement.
{"formula": "Ga4As3P", "space_group": "P-43m", "property": "self-trapping of a carrier as a small polaron", "of": {"carrier": "hole"}, "method": {"name": "r²SCAN supercell at one k-point, searched from several distortions in PBEsol, with the carrier's self-interaction avoided by taking its energy from an orbital of the distorted, neutral cell and its forces from a run with a twentieth of it", "program": "VASP 6.6.1, with our DFT code for the permittivities", "known_error": "In 34 cases in oxides and halides, of which only three were free holes, it agreed with measurement on whether a carrier traps itself."}, "notes": ["A starting distortion around a single atom was calculated for As, Ga and P.", "The remaining notes are on the crystal's structure and ground state.", "The gap in r²SCAN is typically 20 to 30% too narrow, by our tests."], "structure": {"cell": {"a": 5.611}, "sites": [["Ga", "4e", 0.2457, 0.2457, 0.2457], ["As", "3c", 0, 0.5, 0.5], ["P", "1a", 0, 0, 0]], "relaxed_in": "r²SCAN", "starting_structure": "an ordered model of a disordered alloy, made by putting other elements into a structure from the Materials Project or the Crystallography Open Database and relaxing it with the learned potential PET-OMat"}, "values": {"trapping_energy_eV": 0.0}, "ground_state": {"method": "r²SCAN", "program": "our DFT code", "energy_above_hull_meV_per_atom": 5, "magnetic_order": "none"}, "notes_on_the_results": {"notes": ["The supercell has 48 atoms, and its images lie 9.7 Å apart. In that cell, at one mean-value k-point, away from Γ, VASP relaxed three starting distortions with PBEsol, in which none bound the hole, and then the likeliest of them with r²SCAN. In r²SCAN, at that k-point, the undistorted cell's highest filled orbital is 56% on As, 32% on Ga and 11% on P, counting only what lies within spheres about the atoms.", "No self-trapped hole was found. From the likeliest starting structure it spread too far to count as localised in both functionals, even when the forces that it exerts on the atoms were artificially increased. So the trapping energy is given as 0. A large polaron, wider than the cell, isn't ruled out."]}, "run_times": {"this_property": ["Our DFT code, r²SCAN single point (8 atoms, 54 k-points): 6 s on 4 vCPUs (AMD EPYC).", "Our DFT code, r²SCAN DFPT Γ-point phonons, permittivity and Born charges with their ground state (8 atoms, 128 k-points, 432-point k-mesh for the density and further k-points of its own for the field's response): 66 s on 16 vCPUs (AMD EPYC)."]}}